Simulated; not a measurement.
{"formula": "Bi12GeO20", "space_group": "I23", "property": "Raman spectrum", "method": {"name": "harmonic modes at Γ, from force constants, Born charges and Raman tensors by perturbation theory in r²SCAN, with Placzek's formula for a powder's areas at 532 nm and 300 K, off resonance", "program": "The DFT code, with our own scripts for the modes, their symmetries and their areas", "known_error": "In our tests on 40 insulators, half of 110 measured Raman lines were met within 1.4%, and nine in ten within 7%; the line of largest area was the one that is measured strongest in 8 of 10 crystals (whose spectra we took from memory), and no efficiency was set against a measured one."}, "notes": ["Strongest means of largest area. Widths aren't calculated, and a narrow line may stand taller.", "Only a few kinds of bond are examined in naming a mode's motion, so it may also stretch others.", "Polar modes are given at their transverse frequencies, with only the Raman area that is scattered within about 15 cm⁻¹ of those. Their longitudinal and oblique waves scatter at other frequencies, and are left out of the lines, the total and the shares.", "The vibrations are calculated without spin–orbit coupling, which can shift them with such heavy atoms.", "The remaining notes are on the crystal's structure and ground state.", "With spin–orbit coupling a gap in r²SCAN is usually too narrow, so it needn't be nearer the real one than the gap without."], "caution": "Some of these results are doubtful; see the notes after them.", "structure": {"cell": {"a": 10.191}, "sites": [["Bi", "24f", 0.0165, 0.1762, 0.6813], ["Ge", "2a", 0, 0, 0], ["O", "8c", 0.1004, 0.1004, 0.1004], ["O", "8c", 0.3049, 0.3049, 0.3049], ["O", "24f", 0.0127, 0.3663, 0.2514]], "relaxed_in": "r²SCAN", "starting_structure": "a measured one from the Crystallography Open Database"}, "values": {"lines_allowed_by_symmetry": 40, "strongest_line_cm-1": 328, "strongest_line_percent_of_area": 22, "strongest_line_efficiency_1e-9_per_cm_per_sr": 730, "total_efficiency_1e-9_per_cm_per_sr": 3300, "lines": [{"frequency_cm-1": 45, "symmetry": "T", "area_percent_of_strongest": null, "kinetic_energy_and_motion": "Bi 94%"}, {"frequency_cm-1": 50, "symmetry": "T", "area_percent_of_strongest": null, "kinetic_energy_and_motion": "Bi 93%"}, {"frequency_cm-1": 56, "symmetry": "T", "area_percent_of_strongest": 40, "kinetic_energy_and_motion": "Bi 92%"}, {"frequency_cm-1": 64, "symmetry": "A", "area_percent_of_strongest": "<1", "kinetic_energy_and_motion": "Bi 90%"}, {"frequency_cm-1": 67, "symmetry": "E", "area_percent_of_strongest": 11, "kinetic_energy_and_motion": "Bi 97%"}, {"frequency_cm-1": 87, "symmetry": "E", "area_percent_of_strongest": 1, "kinetic_energy_and_motion": "Bi 94%"}, {"frequency_cm-1": 88, "symmetry": "T", "area_percent_of_strongest": 3, "kinetic_energy_and_motion": "Bi 91%"}, {"frequency_cm-1": 88, "symmetry": "A", "area_percent_of_strongest": 29, "kinetic_energy_and_motion": "Bi 81%, O 19%"}, {"frequency_cm-1": 98, "symmetry": "T", "area_percent_of_strongest": 20, "kinetic_energy_and_motion": "Bi 86%"}, {"frequency_cm-1": 103, "symmetry": "T", "area_percent_of_strongest": 3, "kinetic_energy_and_motion": "Bi 57%, O 29%"}, {"frequency_cm-1": 112, "symmetry": "T", "area_percent_of_strongest": "<1", "kinetic_energy_and_motion": "Bi 90%"}, {"frequency_cm-1": 120, "symmetry": "T", "area_percent_of_strongest": 5, "kinetic_energy_and_motion": "Bi 43%, O 31%, Ge 26%"}, {"frequency_cm-1": 129, "symmetry": "E", "area_percent_of_strongest": 17, "kinetic_energy_and_motion": "Bi 92%"}, {"frequency_cm-1": 129, "symmetry": "T", "area_percent_of_strongest": 3, "kinetic_energy_and_motion": "Bi 85%, O 15%"}, {"frequency_cm-1": 145, "symmetry": "A", "area_percent_of_strongest": 17, "kinetic_energy_and_motion": "Bi 77%, O 23%"}, {"frequency_cm-1": 166, "symmetry": "A", "area_percent_of_strongest": 7, "kinetic_energy_and_motion": "O 72%, Bi 28%"}, {"frequency_cm-1": 169, "symmetry": "T", "area_percent_of_strongest": 8, "kinetic_energy_and_motion": "O 88%; turns GeO₄ groups"}, {"frequency_cm-1": 189, "symmetry": "T", "area_percent_of_strongest": "<1", "kinetic_energy_and_motion": "O 95%"}, {"frequency_cm-1": 204, "symmetry": "T", "area_percent_of_strongest": 16, "kinetic_energy_and_motion": "O 81%, Bi 19%"}, {"frequency_cm-1": 231, "symmetry": "T", "area_percent_of_strongest": "<1", "kinetic_energy_and_motion": "O 93%"}, {"frequency_cm-1": 235, "symmetry": "E", "area_percent_of_strongest": 9, "kinetic_energy_and_motion": "O 96%"}, {"frequency_cm-1": 272, "symmetry": "T", "area_percent_of_strongest": 3, "kinetic_energy_and_motion": "O 88%"}, {"frequency_cm-1": 274, "symmetry": "A", "area_percent_of_strongest": 56, "kinetic_energy_and_motion": "O 87%"}, {"frequency_cm-1": 300, "symmetry": "E", "area_percent_of_strongest": 3, "kinetic_energy_and_motion": "O 99%; bends GeO₄ groups"}, {"frequency_cm-1": 302, "symmetry": "T", "area_percent_of_strongest": "<1", "kinetic_energy_and_motion": "O 85%"}, {"frequency_cm-1": 328, "symmetry": "A", "area_percent_of_strongest": 100, "kinetic_energy_and_motion": "O 91%; stretches Bi–O"}, {"frequency_cm-1": 337, "symmetry": "T", "area_percent_of_strongest": 7, "kinetic_energy_and_motion": "O 85%"}, {"frequency_cm-1": 358, "symmetry": "T", "area_percent_of_strongest": "<1", "kinetic_energy_and_motion": "O 94%; stretches Bi–O"}, {"frequency_cm-1": 360, "symmetry": "E", "area_percent_of_strongest": 1, "kinetic_energy_and_motion": "O 95%; stretches Bi–O"}, {"frequency_cm-1": 381, "symmetry": "T", "area_percent_of_strongest": "<1", "kinetic_energy_and_motion": "O 91%"}, {"frequency_cm-1": 455, "symmetry": "E", "area_percent_of_strongest": 3, "kinetic_energy_and_motion": "O 98%; stretches Bi–O"}, {"frequency_cm-1": 459, "symmetry": "T", "area_percent_of_strongest": "<1", "kinetic_energy_and_motion": "O 97%; stretches Bi–O"}, {"frequency_cm-1": 488, "symmetry": "T", "area_percent_of_strongest": 2, "kinetic_energy_and_motion": "O 96%; stretches Bi–O"}, {"frequency_cm-1": 526, "symmetry": "T", "area_percent_of_strongest": "<1", "kinetic_energy_and_motion": "O 97%; stretches Bi–O"}, {"frequency_cm-1": 551, "symmetry": "A", "area_percent_of_strongest": 66, "kinetic_energy_and_motion": "O 97%; stretches Bi–O"}, {"frequency_cm-1": 571, "symmetry": "T", "area_percent_of_strongest": "<1", "kinetic_energy_and_motion": "O 96%; stretches Bi–O"}, {"frequency_cm-1": 604, "symmetry": "T", "area_percent_of_strongest": "<1", "kinetic_energy_and_motion": "O 95%; stretches Bi–O"}, {"frequency_cm-1": 628, "symmetry": "E", "area_percent_of_strongest": 5, "kinetic_energy_and_motion": "O 97%; stretches Bi–O"}, {"frequency_cm-1": 674, "symmetry": "T", "area_percent_of_strongest": "<1", "kinetic_energy_and_motion": "O 82%, Ge 17%; stretches Ge–O antisymmetrically"}, {"frequency_cm-1": 709, "symmetry": "A", "area_percent_of_strongest": 5, "kinetic_energy_and_motion": "O 100%; stretches Ge–O symmetrically"}], "optical_modes_by_where_symmetry_allows_them": {"Raman": "8A + 8E", "Raman and infrared": "24T"}, "mean_electronic_permittivity": 5.67}, "ground_state": {"method": "r²SCAN", "program": "dft", "energy_above_hull_meV_per_atom": 0, "magnetic_order": "none"}, "notes_on_the_results": {"notes": ["Its lines under 50 cm⁻¹ aren't counted among the strongest, in the shares or in the efficiencies. They lie close to the laser's own line, and their areas go nearly as the inverse square of an unsure frequency. As calculated, and in percent of the strongest line above 50 cm⁻¹, those areas are 8 at 45 and 8 at 50 cm⁻¹.", "The line at 551 cm⁻¹ is 66% as strong as the strongest, so the calculation's error could make them change places.", "In the vibration at 328 cm⁻¹, with the largest move of an atom taken as 0.1 Å, the first-order changes of length include 0.00 to +0.08 Å for Bi–O (2.08 to 2.22 Å long, and changing most at 2.22).", "A separate calculation of its harmonic spectrum, by frozen waves, found no imaginary mode at its own wavevectors.", "The remaining notes are on the crystal's structure and ground state.", "The ground state's band edges weren't searched for again with spin–orbit coupling, so its gap with that may be too wide.", "Without spin–orbit coupling, a wide gap in r²SCAN of an oxide of Bi is typically within about 10% of the measured edge of absorption."]}, "run_times": {"this_property": ["r²SCAN DFPT Γ-point phonons, permittivity and Born charges with their ground state (33 atoms, 3×3×3 k-mesh, further k-points of its own for the field's response): 2.0 min on 16 vCPUs (AMD EPYC).", "r²SCAN DFPT Raman tensors and χ⁽²⁾ with their ground state (33 atoms, 2×2×2 k-mesh, 4×4×4 k-mesh for the density and further k-points of its own for the field's response): 4.9 min on 16 vCPUs (AMD EPYC).", "Together these used 1.9 vCPU-hours."]}}